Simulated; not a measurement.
{"formula": "ScRu2RhC", "space_group": "P4/mmm", "property": "plasma frequency and Fermi velocity", "method": {"name": "r²SCAN", "program": "The DFT code and BoltzTraP2 26.3.1", "known_error": "In our tests on 28 metals, its plasma frequencies missed the measured ones by 13% in the median and were mostly too high, most of all in the magnets Fe and FeSn, at 1.7 and 2.6 times the measured."}, "notes": ["BoltzTraP2 interpolated the bands from 280 irreducible k-points. The sums over the Fermi surface are at 300 K, without spin–orbit coupling. The plasma frequency is Drude's, unscreened. All electrons are taken to have one mean free path λ, which isn't calculated. Correlations that make electrons heavier are left out."], "structure": {"cell": {"a": 4.067, "c": 4.034}, "sites": [["Sc", "1a", 0, 0, 0], ["Ru", "2e", 0, 0.5, 0.5], ["Rh", "1c", 0.5, 0.5, 0], ["C", "1d", 0.5, 0.5, 0.5]], "relaxed_in": "r²SCAN", "starting_structure": "a calculated one from the Alexandria database"}, "values": {"plasma_frequency_eV": 4.27, "rms_fermi_velocity_1e5_m_per_s": 4.97, "resistivity_times_mean_free_path_1e-16_ohm_m2": 14.0, "lowest_plasma_frequency_eV": 3.64, "highest_plasma_frequency_eV": 4.56, "resistivity_times_mean_free_path_along_best_axis_1e-16_ohm_m2": 12.6, "resistivity_times_mean_free_path_along_worst_axis_1e-16_ohm_m2": 18.3}, "ground_state": {"method": "r²SCAN", "program": "dft", "energy_above_hull_meV_per_atom": 35, "magnetic_order": "none"}, "notes_on_the_results": {"notes": ["The plasma frequency is 4.56 eV in the ab plane and 3.64 along c, with a root mean square of 4.27. On their own k-mesh, these sums have 0.38 states per eV and atom at the Fermi level.", "The resistivity times λ is 12.6 × 10⁻¹⁶ Ω m² in the ab plane and 18.3 along c, with a harmonic mean of 14.0."]}, "run_times": {"this_property": ["r²SCAN single point with band energies, 3 runs (5 atoms, 640 k-points): from 7 s (bands at 115 k-points) to 13 s (bands at 320 k-points) on 4 vCPUs (AMD EPYC), summing to 32 s.", "BoltzTraP2, band interpolation and Boltzmann transport, 2 runs (5 atoms, 4 bands): 4 s (280 irreducible k-points) and 5 s (115 irreducible k-points) on 4 vCPUs (Intel Xeon).", "Together these used 2.7 vCPU-minutes."]}}